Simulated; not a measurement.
{"formula": "La6RuIr2Pd", "space_group": "R3", "property": "orbital make-up of the electronic states", "method": {"name": "r²SCAN, with Löwdin's projections of the states", "program": "our DFT code", "known_error": "In our tests on 61 crystals, our DFT code and VASP agreed within 0.05 eV on a centre and 1 point on a share nine times in ten, but another choice of orbitals often changes a share by 10 to 60% of itself, and typically moves a centre by 0.1 eV, or by 0.3 for an early metal's d and 0.7 for a metal's p."}, "notes": ["Our DFT code projects the states on free atoms' orbitals, made orthogonal by Löwdin's method, and our own script averages over energy, so counts and shares are approximate.", "A shell's centre is the mean energy of the middle 80% of its filled states, over all its element's atoms, and its marks are the means around their 10% and 90% points. Its count includes its share of the bonds, so a formally empty shell has one too.", "Energies are from the Fermi level, and states are counted down to −12 eV, or −17 for La 5d. A shell may have gaps between its marks, so its centre is a mean and needn't be a level. Weight in a distant band can pull a mark far out, and the centre too.", "Densities of states are of both spins, and are converged to about 5%, except beside narrow peaks and in dips. Those at the Fermi level are averaged over about 0.1 eV, so beside a steep edge they take in its tail.", "The rest of the states lies in shells that aren't named, such as most elements' outer s, or in no orbital, as between the atoms. Most metals' empty p shells aren't projected on, so their neighbours' counts and shares take in part of that weight.", "The d shell of La is wide enough to take in part of the neighbours' states, so its weight in the filled states and at the Fermi level can be too high.", "The f shell of La is empty in the free atom, so its count is mixed in from other states, and its weight in the filled states and at the Fermi level depends much on the projection.", "These states are calculated without spin–orbit coupling, which would split Ir 5d."], "structure": {"cell": {"a": 7.235, "c": 19.87}, "sites": [["La", "9b", -0.0014, 0.6537, 0], ["La", "9b", 0.0009, 0.3435, 0.1713], ["Ru", "3a", 0, 0, 0.5886], ["Ir", "3a", 0, 0, 0.2476], ["Ir", "3a", 0, 0, 0.752], ["Pd", "3a", 0, 0, 0.0884]], "relaxed_in": "r²SCAN", "starting_structure": "a calculated one from the Alexandria database"}, "values": {"filled_shells": {"La 5d": {"electrons_per_atom": 2.0, "centre_eV": -2.09, "lower_mark_eV": -3.7, "upper_mark_eV": -0.4}, "La 4f": {"electrons_per_atom": 0.2, "centre_eV": -2.02, "lower_mark_eV": -3.3, "upper_mark_eV": -0.4}, "Ru 4d": {"electrons_per_atom": 7.5, "centre_eV": -1.86, "lower_mark_eV": -3.0, "upper_mark_eV": -1.3}, "Ir 5d": {"electrons_per_atom": 8.0, "centre_eV": -2.62, "lower_mark_eV": -3.4, "upper_mark_eV": -1.8}, "Pd 4d": {"electrons_per_atom": 9.2, "centre_eV": -3.48, "lower_mark_eV": -3.9, "upper_mark_eV": -2.6}}, "states_at_the_fermi_level_per_eV_per_atom": 0.47, "mean_states_per_eV_per_atom_in_ranges_from_the_fermi_level": {"−1.5 to 0 eV": 0.58, "−0.3 to 0 eV": 0.52, "0 to 0.3 eV": 0.57, "0 to 1.5 eV": 1.15}, "shares_at_the_fermi_level_percent": {"La 5d": 59, "La 4f": 6, "Ir 5d": 5, "Ru 4d": 4, "Pd 4d": 1, "the rest": 24}, "states_at_the_fermi_level_per_eV_per_atom_of_its_element": {"La 5d": 0.47, "La 4f": 0.048, "Ru 4d": 0.2, "Ir 5d": 0.12, "Pd 4d": 0.066}}, "ground_state": {"method": "r²SCAN", "program": "our DFT code", "energy_above_hull_meV_per_atom": 39, "magnetic_order": "none"}, "notes_on_the_results": {"notes": ["Within 1.5 eV of the Fermi level the density of states, per eV and atom and averaged over about 0.1 eV, is highest (1.81) at +1.25 eV. Within 1.5 eV of the Fermi level it is lowest (0.37) at −1.15 eV."]}, "run_times": {"this_property": ["Our DFT code, r²SCAN single point with density of states (10 atoms, 6×6×6 k-mesh, 11×11×11 k-mesh for the density of states): 80 s on 16 vCPUs (AMD EPYC)."]}}